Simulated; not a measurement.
{"formula": "GeO2", "space_group": "Pna2_1", "property": "surface energy and band edges", "of": {"face": "(0 1 0)", "termination": "O, with Ge at 0.32 Å, O at 0.67 Å and O at 1.75 Å beneath it as cut"}, "method": {"name": "r²SCAN on a slab, with HSE06 for the band edges that are marked so", "program": "dft", "known_error": "In our tests on ten faces, ionisation energies were on average 0.4 eV off in HSE06 and 0.8 in r²SCAN, and up to 1.1 and 1.7 too low (MgO), and seven faces' affinities 0.3 and 0.4 eV off on average, and up to 0.9 and 1.2; the surface energy is untested."}, "notes": ["The cut parts groups that share a corner in the crystal, and leaves the bridging O on only one of them. Such a face may bond again in a way that wasn't found, and lie much lower.", "The band edges are the crystal's own, and leave out the face's states in the gap.", "The cut breaks 7.7 Ge–O (1.74 Å) bonds per nm², for the two new faces together.", "The slab is bare and stoichiometric. A learned potential (PET-OMat) chose its cut and starting positions, from which r²SCAN relaxed it, with its middle held. A reconstruction may have been missed.", "The remaining notes are on the crystal's structure and ground state.", "The gap in r²SCAN is typically 20 to 30% too narrow, by our tests."], "caution": "Some of these results are doubtful; see the notes after them.", "values": {"surface_energy_J_per_m2": 1.66, "ionisation_energy_eV": 10.16, "electron_affinity_eV": 5.76, "ionisation_energy_hse06_eV": 11.14, "electron_affinity_hse06_eV": 5.48, "gap_at_face_eV": 2.79, "filled_surface_states_above_valence_top_eV": 1.62, "tensile_surface_stress_averaged_over_directions_N_per_m": 0.1, "outer_atoms_move_out_from_slab_middle_A": {"O": 0.49}}, "structure": {"cell": {"a": 5.147, "b": 7.116, "c": 5.051}, "sites": [["Ge", "4a", 0.0668, 0.1247, 0], ["O", "4a", 0.0287, 0.08, 0.3379], ["O", "4a", 0.1111, 0.674, 0.4196]], "relaxed_in": "r²SCAN", "starting_structure": "a calculated one from the Alexandria database", "slab": {"atoms": 36, "thickness_A": 21.3, "surface_cell": {"a": 5.05, "b": 5.15, "gamma": 90.0}}}, "ground_state": {"method": "r²SCAN", "program": "dft", "energy_above_hull_meV_per_atom": 73, "magnetic_order": "none"}, "notes_on_the_results": {"notes": ["The face's states suggest that broken Ge–O bonds are left dangling, and a face that rebonds can have a far lower energy and other band edges.", "Another cut of this face gives 1.6 J/m².", "The remaining notes are on the crystal's structure and ground state.", "The crystal lies 73 meV per atom above another structure of this formula, one from the Materials Project in space group P4_2/mnm."]}, "run_times": {"this_property": ["The learned potential PET-OMat, first guess at the structure, which DFT may not use (12 atoms): 8 s on 4 vCPUs (Intel Xeon).", "The learned potential PET-OMat, screening and relaxations of candidate slabs, 3 runs (at most 128 atoms): from 72 s (1 face) to 8.3 min (12 faces) on 16 vCPUs, summing to 11 min.", "r²SCAN single point, 7 runs: from 10 s (36 atoms, 16 k-points, cell with vacuum) to 3.0 min (60 atoms, 77 k-points, cell with vacuum) on 16 vCPUs, summing to 5.7 min.", "r²SCAN single point, 11 runs: from 6 s (12 atoms, 72 k-points) to 44 s (36 atoms, 12 k-points, cell with vacuum) on 4 vCPUs, summing to 3.7 min.", "r²SCAN relaxation in a fixed cell, 8 runs (cell with vacuum): from 16 s (36 atoms, 16 k-points, 5 steps) to 36 s (60 atoms, 8 k-points, 6 steps) on 16 vCPUs, summing to 3.5 min.", "r²SCAN single point with band energies, 4 runs (cell with vacuum): from 29 s (36 atoms, 16 k-points, bands at 28 k-points) to 90 s (36 atoms, 12 k-points, bands at 22 k-points) on 16 vCPUs, summing to 4.4 min.", "r²SCAN single point with band energies, 2 runs (12 atoms, bands at 1 k-point): 5 s (36 k-points) and 5 s (32 k-points) on 4 vCPUs.", "HSE06 single point with band energies (12 atoms, 36 k-points, bands at 3 k-points): 15 s on 16 vCPUs (AMD EPYC).", "HSE06 single point, 4 runs (cell with vacuum): from 17 s (24 atoms, 9 k-points) to 55 s (36 atoms, 6 k-points) on 16 vCPUs, summing to 2.1 min.", "Together these used 7.5 vCPU-hours.", "These runs were for 4 cuts of its faces together."]}}